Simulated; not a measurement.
{"formula": "CoTa2O6", "space_group": "P321", "property": "magnetic ordering temperature, exchange couplings and magnons", "method": {"name": "r²SCAN+U (U = 2.3 eV on Co) fit to collinear orders' energies, with a classical Monte Carlo", "program": "The DFT code and UppASD 6.0.2", "known_error": "On oxides and fluorides with a U it was mostly too low, and came within a quarter of the measured ordering temperature for 7 of 9 in our first test but only 1 of 11 in a second, where it gave 0.1 to 2 times the measured one, and it was far too high for a ferromagnetic iodide."}, "notes": ["These values belong to the calculated collinear order, which may well not be the real one, and another order would have others.", "The couplings are from the energies of collinear orders, with the relaxed crystal held. 14 runs were made, in cells of up to 54 atoms. The k-meshes have 16 to 36 points.", "The model leaves out anisotropy, which can hold a collinear order against a small gain.", "The Curie–Weiss temperature is much rougher than an ordering temperature, and can have the wrong sign where couplings compete.", "A coupling's neighbours are the number of such pairs that an atom of its first site has, on average.", "With the same couplings, quantum spins S would have mean-field and Curie–Weiss temperatures (S + 1)/S times as large as these classical ones.", "With a U the couplings and magnons may still be too strong. Classical spins order too low, which can hide that in the temperature.", "An element's sites are numbered as they come in the structure.", "The values leave out spin–orbit coupling.", "The remaining notes are on the crystal's structure and ground state.", "In our tests on oxides, the gap in r²SCAN with a U missed measured ones by 0.5 eV on average, and was about as often too wide as too narrow.", "r²SCAN+U can choose the wrong magnetic order, or give one to a crystal that really has none."], "caution": "Some of these results are doubtful; see the notes after them.", "structure": {"cell": {"a": 8.715, "c": 4.56}, "sites": [["Co", "1a", 0, 0, 0], ["Co", "2d", "1/3", "2/3", 0.4943], ["Ta", "3e", 0.6394, 0, 0], ["Ta", "3f", 0.3054, 0, 0.5], ["O", "6g", 0.0992, 0.542, 0.7387], ["O", "6g", 0.1127, 0.8791, 0.7635], ["O", "6g", 0.2102, 0.7804, 0.2568]], "relaxed_in": "r²SCAN+U (U = 2.3 eV on Co)", "starting_structure": "a calculated one from the Alexandria database"}, "values": {"curie_temperature_K": null, "mean_field_temperature_K": null, "curie_weiss_temperature_K": -3.9, "model_keeps_the_order": false, "magnon_bandwidth_meV": null, "mean_spins_with_what_they_induce_μB": {"Co1": 3.0, "Co2": 3.0}, "chief_couplings": [{"pair": "Co1–Co1", "distance_Å": 4.56, "neighbours": 2, "spins": "parallel", "J_meV": -0.61}, {"pair": "Co2–Co2", "distance_Å": 4.56, "neighbours": 2, "spins": "parallel", "J_meV": -0.07}, {"pair": "Co2–Co2", "distance_Å": 5.03, "neighbours": 3, "spins": "opposed", "J_meV": -0.14}, {"pair": "Co2–Co2", "distance_Å": 6.76, "neighbours": 3, "spins": "opposed", "J_meV": -0.32}, {"pair": "Co1–Co2", "distance_Å": 5.51, "neighbours": 6, "spins": "half opposed", "J_meV": 0.09}, {"pair": "Co1–Co2", "distance_Å": 5.53, "neighbours": 6, "spins": "half opposed", "J_meV": 0.02}]}, "ground_state": {"method": "r²SCAN+U", "program": "dft", "energy_above_hull_meV_per_atom": 12, "magnetic_order": "ferrimagnetic", "kind_of_order_is_decided_in_this_method": false}, "notes_on_the_results": {"notes": ["They are fitted to E = −Σ J e·e over pairs of unit vectors, so a positive J favours parallel spins. There are 7 couplings, out to 8.7 Å, which take in those of longer bonds. Of the couplings, 1 is too small to tell from none, and taken as none. The fit has no separate term for 4 bonds within that reach, the shortest at 6.83 Å, so their couplings are either missing or taken in by others. The fit misses the energies by 0.00 meV per spin, where those energies span 1.5 meV per spin. One of the orders lies 0.41 meV per spin below the calculated order.", "All of one atom's couplings add up to: Co1 −1.23, Co2 +1.22 meV. In such a sum each counts as positive where it favours this order. In the model, parallel spins lie 0.71 meV per spin above this order, with the structure held.", "Cooled in UppASD, the model ends in a spiral or canted state, 0.42 meV per spin below this order. That gain is 67.2% of the cooled state's energy. In that state the Co1–Co1 pairs at 4.56 Å that are parallel in this order have a mean cosine of −1.00, and the Co1–Co2 pairs at 5.51 Å that are opposed in this order have a mean cosine of +0.13.", "In a classical Monte Carlo (UppASD) the cooled state orders at 3.1 K, against 4.9 K in mean field. Since that state isn't the collinear order that was calculated, neither of its temperatures is given as a value. In a ferrimagnet the Curie–Weiss temperature describes only the susceptibility far above the transition, and says little about the transition itself.", "The remaining notes are on the crystal's structure and ground state.", "The crystal lies 12 meV per atom above another structure of this formula, one from the Materials Project in space group P4_2/mnm.", "The magnetic order is undecided, since the lowest states are too close to rank with confidence."]}, "run_times": {"this_property": ["r²SCAN+U single point, 3 runs (27 atoms, 36 k-points, spin-polarised): 51 to 57 s each on 4 vCPUs (Intel Xeon), summing to 2.7 min.", "r²SCAN+U single point, 11 runs (54 atoms, spin-polarised): from 23 s (18 k-points) to 77 s (16 k-points) on 16 vCPUs (Intel Xeon), summing to 8.1 min.", "UppASD, classical Heisenberg Monte Carlo temperature scan with the model's ground state (3 spins and 21 couplings per cell, supercells of some thousands of spins): 23 s on 16 vCPUs (Intel Xeon).", "Together these used 2.4 vCPU-hours."]}}